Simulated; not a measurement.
{"formula": "SrAg2CrF8", "space_group": "P2/m", "property": "relaxed structure and formation energy", "method": {"name": "r²SCAN+U (U = 1 eV on Cr)", "program": "dft", "known_error": "On oxides and halides with a U in our tests, it missed measured formation enthalpies by 0.03 eV per atom and volumes by 1% on average. Its competing phases and elements may have used any of our builds. Put on one zero, their energies agreed within 0.13 meV per atom in nine of ten, but about one magnetic run in fifty ended in another state."}, "notes": ["The hull is built from a list of measured and predicted phases of these elements, in the same method. Most of those were relaxed by a learned potential and then loosely by DFT, which in a few left the potential's cell as it was.", "The energies of the metals with a U, and of O₂, F₂ and Cl₂, each have a shift that is fitted to measured formation enthalpies.", "In our tests on fluorides of Cr and Co, the method favoured the metal's higher valence by about 0.2 eV per metal atom, which bears on the energy above the hull.", "A label such as F1 counts that element's sites, in the structure's order.", "The formation energy is relative to fcc Ag, fcc Sr (ferromagnetic in r²SCAN, unlike the real metal; the moments lower that metal by about 8 meV per Sr atom), Cr's fitted energy and F₂'s fitted energy.", "Our list of phases has no other structure of this formula, so none was compared.", "r²SCAN+U can choose the wrong magnetic order, or give one to a crystal that really has none."], "caution": "Some of these results are doubtful; see the notes after them.", "values": {"formation_energy_eV_per_atom": -2.582, "energy_above_hull_meV_per_atom": 48, "band_gap_eV": 0.0, "states_at_fermi_level_per_eV_per_atom": 0.09, "unenhanced_sommerfeld_coefficient_mJ_per_K2_per_mol_of_atoms": 0.21, "density_g_per_cm3": 4.99, "volume_Å3_per_atom": 14.07, "magnetic_order": "ferrimagnetic", "kind_of_order_is_decided_in_this_method": false, "net_moment_μB_per_formula_unit": 2.0, "dimensions_of_bonding": 3, "is_polar": false, "nearest_neighbours_Å": {"Cr–F": 1.91, "Ag–F": 2.25, "Sr–F": 2.43}, "neighbours": {"Ag": "6 F (2 at 2.25, 2 at 2.31 and 2 at 2.49 Å) [2 more F at 2.97 Å]", "Sr": "8 F (2 at 2.43, 4 at 2.47 and 2 at 2.82 Å)", "Cr": "6 F (2 at 1.91 and 4 at 1.92 Å) [CrF₆ octahedron, angles 83 to 97°]", "F1": "2 Ag at 2.25 Å and 2 Sr at 2.43 and 2.82 Å", "F2": "1 Cr at 1.91 Å and 2 Ag at 2.31 Å", "F3": "1 Cr at 1.92 Å, 1 Sr at 2.47 Å and 1 Ag at 2.49 Å"}, "shortest_distances_of_other_pairs_Å": {"Ag–Ag": 3.4, "Sr–Cr": 3.55, "Ag–Cr": 3.7, "Ag–Sr": 3.77}, "lowest_mixture_of_other_formulas": [{"formula": "Ag2CrF5", "space_group": "C2/c", "share_of_atoms": 0.333, "formation_energy_eV_per_atom": -2.145, "structure_is_from": "Alexandria"}, {"formula": "SrCrF5", "space_group": "P2_12_12_1", "share_of_atoms": 0.292, "formation_energy_eV_per_atom": -3.578, "structure_is_by_analogy": true}, {"formula": "SrAgF4", "space_group": "I4/mcm", "share_of_atoms": 0.25, "formation_energy_eV_per_atom": -2.813, "structure_is_by_analogy": true}, {"formula": "AgF2", "space_group": "Pbca", "share_of_atoms": 0.125, "formation_energy_eV_per_atom": -1.342, "structure_is_from": "the Materials Project"}], "energy_above_that_mixture_meV_per_atom": 48}, "structure": {"cell": {"a": 4.473, "b": 7.099, "c": 5.353, "beta": 96.65}, "sites": [["Ag", "2i", 0, 0.2603, 0], ["Sr", "1g", 0.5, 0, 0.5], ["Cr", "1h", 0.5, 0.5, 0.5], ["F", "2m", 0.0156, 0, 0.2425], ["F", "2n", 0.1297, 0.5, 0.2826], ["F", "4o", 0.3945, 0.2987, 0.7114]], "relaxed_in": "r²SCAN+U (U = 1 eV on Cr)", "before_relaxation": {"source": "a calculated one from the Alexandria database", "space_group": "P2/m", "cell": {"a": 4.961, "b": 7.068, "c": 5.428, "beta": 93.98}, "sites": [["Ag", "2i", 0, 0.2623, 0], ["Sr", "1g", 0.5, 0, 0.5], ["Cr", "1h", 0.5, 0.5, 0.5], ["F", "2m", 0.0969, 0, 0.2267], ["F", "2n", 0.1792, 0.5, 0.2594], ["F", "4o", 0.3577, 0.2952, 0.6948]]}}, "notes_on_the_results": {"notes": ["DFT reaches this structure both by itself and after a learned potential has taken the relaxation's first steps. No distortion of lower symmetry was looked for, except any that an order of spins or orbitals brings, so the crystal may be unstable against one.", "The states at the Fermi level are averaged over about 0.1 eV. Its bands overlap so little that this average may be what gives it most of them, so they and the Sommerfeld coefficient are only rough.", "Through its 6 F, Ag shares edges with 2 Ag and 2 Sr, and corners with 2 Sr and 4 Cr. Through its 8 F, Sr shares edges with 4 Ag, 2 Sr and 2 Cr, and corners with 4 Ag. Through its 6 F, Cr shares edges with 2 Sr, and corners with 8 Ag.", "The magnetic order is undecided, since the lowest states are too close to rank with confidence.", "Occupations of the d shells' natural orbitals, out of 1 for each spin, with U = 1 eV on Cr: Cr, majority 0.97, 0.96, 0.92, 0.25 × 2 and minority 0.20 × 2, 0.09 × 2, 0.08.", "The electrons with a U may settle in several states, and this is the lowest that a search found in this cell.", "It has no gap, as the valence and conduction bands overlap, by at least 0.05 eV.", "The crystal comes out as a metal with its U, which suits insulators: a U favours moments, and an order of charges or orbitals that would open a gap can be missed."]}, "run_times": {"relaxation_and_ground_state": ["The learned potential PET-OMat, first guess at the structure, which DFT may not use (12 atoms): 10 s on 4 vCPUs (Intel Xeon).", "r²SCAN+U single point, 7 runs (12 atoms): from 8 s (168 k-points, light settings) to 20 s (60 k-points, spin-polarised) on 4 vCPUs (AMD EPYC), summing to 91 s.", "r²SCAN+U single point, 33 runs (spin-polarised): from 9 s (12 atoms, 168 k-points, light settings) to 44 s (24 atoms, 280 k-points) on 16 vCPUs (AMD EPYC), summing to 10 min.", "r²SCAN+U search for the lowest filling of the orbitals, 3 runs (12 atoms, spin-polarised, light settings): from 16 s (20 k-points) to 62 s (12 k-points) on 4 vCPUs (AMD EPYC), summing to 1.7 min.", "r²SCAN+U relaxation, 6 runs (spin-polarised): from 10 s (12 atoms, 60 k-points, 2 steps) to 28 s (12 atoms, 224 k-points, 6 steps) on 16 vCPUs (AMD EPYC), summing to 2.0 min.", "r²SCAN+U single point (12 atoms, 168 k-points, spin-polarised, light settings): 27 s on 16 vCPUs (AMD EPYC).", "r²SCAN+U single point with band energies, 3 runs (12 atoms, 560 k-points, spin-polarised): from 18 s (bands at 15 k-points) to 36 s (bands at 386 k-points) on 16 vCPUs (AMD EPYC), summing to 78 s.", "Together these used 3.9 vCPU-hours."]}}